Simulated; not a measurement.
{"formula": "Sr3Co(CN)3", "space_group": "P6_3/m", "property": "Seebeck coefficient against doping and temperature", "of": {"carriers": "electrons"}, "method": {"name": "Boltzmann equation at a constant relaxation time, on r²SCAN's bands with spin–orbit coupling", "program": "The DFT code and BoltzTraP2 26.3.1"}, "notes": ["BoltzTraP2 interpolated the bands from 102 k-points that symmetry leaves distinct, and misses further points near the edges by about 1 meV.", "Each mass is that of one parabolic band with as many electrons and the same conductivity or Seebeck coefficient. Those are of the electrons alone, and count the undoped crystal's own among them.", "The values without an axis are for grains of all orientations side by side.", "While one sign of carrier conducts, the coefficient depends on how the relaxation time changes with energy, and not on its length. The second set of values has scattering in proportion to the density of states, which in doped crystals missed measurements by more, nearly always falling short, and sometimes had the wrong sign.", "The highest power factor is sought among the dopings of 10¹⁷ to 10²¹ per cm³ that give the coefficient the carriers' own sign, and leave the Fermi level within 0.5 eV of the gap.", "Doping only moves the Fermi level in the static crystal's bands, which is crude at 10²¹ per cm³. Phonon drag and polarons are left out, and whether the crystal can be so doped or so heated isn't calculated.", "The remaining notes are on the crystal's structure and ground state.", "The gap in r²SCAN is typically 20 to 30% too narrow, by our tests."], "caution": "Some of these results are doubtful; see the notes after them.", "structure": {"cell": {"a": 8.68, "c": 5.389}, "sites": [["Sr", "6h", 0.372, 0.0655, 0.25], ["Co", "2c", "1/3", "2/3", 0.25], ["C", "6h", 0.1492, 0.6957, 0.25], ["N", "6h", 0.0236, 0.7248, 0.25]], "relaxed_in": "r²SCAN", "starting_structure": "a calculated one from the Materials Project"}, "values": {"net_doping_per_cm3": [1e+18, 1e+19, 1e+20, 1e+21], "seebeck_coefficient_microvolt_per_K": {"300 K": [-485, -290, -117, -26], "600 K": [-576, -378, -190, -50], "900 K": [-610, -430, -237, -79]}, "seebeck_coefficient_with_scattering_by_density_of_states_microvolt_per_K": {"300 K": [-434, -242, -82, -5], "600 K": [-524, -327, -144, -8], "900 K": [-569, -376, -184, -20]}, "seebeck_coefficient_by_axis_microvolt_per_K": {"a": {"300 K": [-485, -290, -117, -24], "600 K": [-575, -377, -189, -43], "900 K": [-610, -426, -233, -62]}, "c": {"300 K": [-486, -291, -118, -32], "600 K": [-578, -381, -193, -72], "900 K": [-612, -442, -252, -121]}}, "conductivity_over_relaxation_time_1e18_per_ohm_m_s": {"300 K": [0.03, 0.3, 2.9, 23], "600 K": [0.028, 0.28, 2.8, 22], "900 K": [0.028, 0.26, 2.6, 20]}, "conductivity_over_relaxation_time_by_axis_1e18_per_ohm_m_s": {"a": {"300 K": [0.034, 0.34, 3.3, 26], "600 K": [0.033, 0.33, 3.2, 24], "900 K": [0.031, 0.3, 2.9, 21]}, "c": {"300 K": [0.021, 0.21, 2.0, 17], "600 K": [0.02, 0.2, 2.0, 17], "900 K": [0.02, 0.19, 1.9, 17]}}, "undoped_seebeck_coefficient_microvolt_per_K": {"900 K": -459}, "undoped_seebeck_coefficient_with_scattering_by_density_of_states_microvolt_per_K": {"900 K": -681}, "undoped_seebeck_coefficient_by_axis_microvolt_per_K": {"a": {"900 K": -516}, "c": {"900 K": -307}}, "undoped_conductivity_over_relaxation_time_1e18_per_ohm_m_s": {"900 K": 0.0065}, "undoped_conductivity_over_relaxation_time_by_axis_1e18_per_ohm_m_s": {"a": {"900 K": 0.0071}, "c": {"900 K": 0.0054}}, "undoped_carriers_of_each_sign_per_cm3": {"900 K": 2e+17}, "fermi_level_above_the_conduction_band_bottom_eV": {"300 K": [-0.08, -0.02, 0.07, 0.34], "600 K": [-0.22, -0.1, 0.05, 0.33], "900 K": [-0.37, -0.2, 0.0, 0.31]}, "conductivity_mass_in_electron_masses": {"300 K": [0.94, 0.94, 0.97, 1.2], "600 K": [0.99, 0.99, 1.0, 1.3], "900 K": [1.1, 1.1, 1.1, 1.4]}, "seebeck_mass_in_electron_masses": {"300 K": [0.94, 0.94, 0.94, 0.87], "600 K": [0.94, 0.94, 0.95, 0.85], "900 K": [0.94, 0.94, 0.95, 0.91]}, "highest_power_factor_over_relaxation_time_1e10_W_per_m_K2_s": {"300 K": 4.0, "600 K": 11, "900 K": 17}, "doping_at_that_power_factor_per_cm3": {"300 K": 8e+19, "600 K": 2e+20, "900 K": 3e+20}, "seebeck_coefficient_at_that_power_factor_microvolt_per_K": {"300 K": -134, "600 K": -141, "900 K": -155}, "gap_of_these_bands_eV": 1.24}, "ground_state": {"method": "r²SCAN", "program": "dft", "energy_above_hull_meV_per_atom": 0, "magnetic_order": "none"}, "notes_on_the_results": {"notes": ["The undoped crystal's own electrons and holes change the coefficient by 10 μV/K or more up to 10¹⁸ per cm³ at 900 K, and the second set's often at heavier doping and lower temperature too. Those values hang on the gap, and on giving electrons and holes the same relaxation time. r²SCAN usually makes a gap too narrow. HSE06 gives these bands a gap of 1.68 eV.", "The bands have a gap of 1.24 eV, against a gap of 1.24 eV without spin–orbit coupling.", "Within 0.3 eV of their bottom, the conduction bands have minima at Γ (one valley).", "The undoped values hang on the gap, and the coefficient above all on the assumption that electrons and holes have the same relaxation time. At 300 and 600 K the gap is too wide for the sums to give them."], "on_the_method": {"known_error": "In our only tests with gaps over 1 eV in r²SCAN, on three oxides and TiCoSb, whose gaps reach 2.2 eV, it fell short of all 14 measured coefficients, typically by a third."}}, "run_times": {"this_property": ["r²SCAN+SOC single point with band energies, 2 runs (20 atoms, 45 k-points): 21 s (bands at 20 k-points) and 71 s (bands at 122 k-points) on 16 vCPUs (AMD EPYC).", "BoltzTraP2, band interpolation and Boltzmann transport (20 atoms, 12 bands, 102 irreducible k-points): 4 s on 4 vCPUs (Intel Xeon).", "BoltzTraP2, band interpolation and search for valleys (20 atoms, 12 bands, 102 irreducible k-points): 2 s on 4 vCPUs (Intel Xeon).", "Together these used 25 vCPU-minutes."]}}